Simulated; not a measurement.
{"formula": "CoV3O8", "space_group": "P1", "property": "refractive index and optical absorption", "method": {"name": "r²SCAN+U by independent particles, moved to HSE06's gap, without excitons, local fields, phonons or spin–orbit coupling", "program": "dft", "known_error": "We have no test on magnets, and in our tests on 54 other crystals with direct gaps over 1.2 eV, it missed the refractive index measured below the gap by 3% on average."}, "notes": ["HSE06 can hold up moments and open a false gap in a compound that is really a metal, as many with one d electron or a mixed valence are.", "The onsets share the error of HSE06's gap. In our tests on 44 magnetic insulators of 3d metals, HSE06 missed the measured gap, mostly an edge of absorption, by 0.7 eV on average, and was usually too wide.", "The remaining notes are on the crystal's structure and ground state.", "In our tests on oxides, the gap in r²SCAN with a U missed measured ones by 0.5 eV on average, and was about as often too wide as too narrow.", "r²SCAN+U can choose the wrong magnetic order, or give one to a crystal that really has none."], "caution": "Some of these results are doubtful; see the notes after them.", "structure": {"cell": {"a": 5.721, "b": 5.799, "c": 7.907, "alpha": 89.77, "beta": 89.67, "gamma": 89.74}, "sites": [["Co", "1a", 0, 0, 0], ["V", "1a", 0.0654, 0.5022, 0.7488], ["V", "1a", 0.4976, -0.0134, 0.2528], ["V", "1a", 0.5682, 0.4857, 0.5003], ["O", "1a", 0.0223, 0.2957, 0.8906], ["O", "1a", 0.0504, 0.7608, 0.8366], ["O", "1a", 0.2278, 0.9835, 0.1771], ["O", "1a", 0.3449, 0.4632, 0.6534], ["O", "1a", 0.5346, 0.7514, 0.3948], ["O", "1a", 0.5432, 0.2445, 0.3671], ["O", "1a", 0.693, 0.9699, 0.0982], ["O", "1a", 0.8511, 0.4822, 0.5884]], "relaxed_in": "r²SCAN+U (U = 2.3 eV on Co and 1 eV on V)", "starting_structure": "a calculated one from the Alexandria database"}, "values": {"refractive_index_at_long_wavelengths": 1.87, "electronic_permittivity": 3.5, "refractive_index_at_589_nm": 2.07, "refractive_index_at_589_nm_by_polarisation": {"at 42° from c": 2.03, "at 42° from a": 2.07, "at 7° from b": 2.1}, "birefringence_at_long_wavelengths": 0.038, "birefringence_at_589_nm": 0.062, "abbe_number": null, "onset_of_direct_absorption_at_1_per_μm_eV": 2.29, "onset_above_band_gap_eV": 0.09, "onset_of_direct_absorption_at_10_per_μm_eV": 2.59, "direct_absorption_at_589_nm_per_μm": 0, "efficiency_of_an_ideal_solar_cell_0.5_μm_thick_by_direct_absorption_percent": 13.7}, "ground_state": {"method": "r²SCAN+U", "program": "dft", "energy_above_hull_meV_per_atom": 78, "magnetic_order": "antiferromagnetic"}, "notes_on_the_results": {"notes": ["Every transition is moved up by 1.36 eV, which makes the least direct gap 2.24 eV, as in HSE06. The band gap in HSE06 is 2.20 eV, and without phonons nothing is absorbed between the two.", "The transition across r²SCAN+U's least direct gap is forbidden or nearly so: its Kane energy 2|p|²/m is under 0.01 eV. No transition at that point up to 3.0 eV higher has a mean Kane energy of 1 eV.", "The polarisations' onsets lie close together: their spread, from where one reaches 1 per μm to where all do, is 0.02 eV.", "Up to 9 eV, the mean ε₂, smoothed, has peaks of 2.4 at 2.9 eV and 3.8 at 5.7 eV.", "The mean index rises by 0.5876 from 656 to 486 nm, for an Abbe number of 1.8, which doesn't count, since the crystal absorbs at or near those wavelengths.", "Sunlight (AM1.5G) offers 10.6 mA/cm² above the band gap of 2.20 eV, of which a film 500 nm thick on a mirror, with no reflection at its front, absorbs 7.8. With only the radiative loss of a perfect absorber with that gap, a film's efficiency would be 13.7%. That is as uncertain as the absorption near the edge.", "The shift exceeds the gap that it corrects, so the strength of the absorption near the edge is uncertain. Where that absorption is strong, the index is uncertain too, even at long wavelengths. In a magnet one shift for all transitions is crude, and those within an ion's own shell, which colour many such crystals, are missing.", "The remaining notes are on the crystal's structure and ground state.", "The crystal lies 78 meV per atom above another structure of this formula, one from the Materials Project in space group Iba2."]}, "run_times": {"this_property": ["HSE06 single point with band energies (24 atoms, 16 k-points, bands at 1 k-point, spin-polarised): 89 s on 32 vCPUs (AMD EPYC).", "r²SCAN+U single point with independent-particle optics, 2 runs (24 atoms, 90 k-points, spin-polarised): 3.5 min (1 k-point for the optics, 75 empty bands) and 64 min (139 empty bands) on 16 vCPUs (AMD EPYC).", "Together these used 19 vCPU-hours."]}}